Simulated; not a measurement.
{"material": "amorphous In₅₀Sn₅₀ oxide", "family": "amorphous oxide semiconductors", "design": {"base": "Sn", "second": "In", "second_percent": 50, "third": null, "third_percent": 0, "fourth": null, "fourth_percent": 0}, "nominal_atomic_percent": {"In": 18.18, "O": 63.64, "Sn": 18.18}, "method": "One cell of this glass, which learned potentials quenched from the melt and DFT then relaxed. One cell's values scatter about the glass's. Springs kept the hot anions from pairing. So fast a quench leaves more disorder than a real glass has, and the composition may really crystallise or unmix. VASP then calculated the cells in r²SCAN+rVV10 at one k-point, without spin. A cell counts as relaxed if no force is over 0.15 eV/Å. A learned potential proposes how the ions follow a strain or a field, and directions in which it slides are pinned. That can leave one cell's modulus a fifth too high. The moduli are Voigt's averages, an upper bound. Neighbours are counted within 1.32 times the cation's usual distance to its three nearest anions, and their means are over the cations. The mean bond length averages each kind of bond's median. The formation energy is from the elements' crystals and molecules, whose runs had their own cutoff and k-meshes, with no correction. The electrons' responses are plain r²SCAN's. ε∞ is from our DFT code, by perturbation theory on a 3×3×3 mesh, with the cells as VASP had relaxed them. The ions' part of κ is VASP's, with Born charges from a finite field at one k-point. The spectrum is VASP's, of independent electrons on a 3×3×3 mesh, with the empty bands raised by HSE06's shift. Tauc's line is fitted where α is 30,000 to 200,000 per cm, and no gap is given where it ends well below the cells' lowest transitions. The index is at 633 nm, from our DFT code's ε∞, with that spectrum's dispersion.", "check_against_measurements": {"summary": "Against measurements on dense films and bulk glasses of oxides and oxynitrides, this method's mean error, and its root-mean-square error in a change, were: density 1% low and 5% (45 cases); Young's modulus 18% low and 21% (29 cases); index 1% high and 3% (34 cases); dielectric constant κ 3% low and 37% (76 cases); Tauc gap 13% low and 23% (31 cases, and 1 with no value). Over amorphous materials of all sorts, they were 1% high and 2% for 50 bond lengths, and 1% high and 13% for 53 coordination numbers. No formation energy or thermal conductivity was compared. Those cases had ε∞ from VASP's finite field at one k-point, so the index and κ with our DFT code's ε∞ haven't been compared with measurements.", "properties": {"density": {"bar": "met", "least_change_taken_as_resolved": "12%"}, "Young's modulus": {"bar": "missed, with an error in a change of 21% (23% among films), against a bar of 11% and 64% for predicting no change", "least_change_taken_as_resolved": "26%"}, "refractive index": {"bar": "missed, with an error in a change of 4.1% among films, against a bar of 3.5% and 19% for predicting no change", "least_change_taken_as_resolved": "7%"}, "dielectric constant κ": {"bar": "missed, with an error in a change of 37% (45% among films), against a bar of 15% and 90% for predicting no change", "least_change_taken_as_resolved": "57%"}, "mean bond length": {"bar": "missed, with an error in a change of 2.7% among films, against a bar of 2% and 22% for predicting no change", "least_change_taken_as_resolved": "4%"}, "mean coordination number": {"bar": "missed, with an error in a change of 13% (15% among films), against a bar of 10% and 69% for predicting no change", "least_change_taken_as_resolved": "17%"}}}, "atoms_in_the_cell": {"In": 18, "O": 63, "Sn": 18}, "density_g_per_cm3": 6.7, "youngs_modulus_gpa": 119.88, "mean_coordination": 5.778, "mean_bond_length_angstrom": 2.11, "formation_energy_ev_per_atom": -1.783, "static_dielectric_constant": 14.943, "refractive_index": 2.141, "bulk_modulus_gpa": 119.903, "shear_modulus_gpa": 44.954, "electronic_dielectric_constant": 4.327, "hse06_gap_between_levels_at_gamma_ev": 2.224, "failures": [], "structure_from_the_learned_potential": {"cubic_cell_side_angstrom": 10.908, "positions_angstrom": {"In": [[1.988, 3.507, 4.499], [10.477, 1.817, 6.871], [8.299, 6.916, 5.105], [9.076, 1.484, 9.802], [3.733, 7.278, 9.613], [2.201, 0.106, 4.681], [8.812, 4.63, 9.89], [3.512, 2.115, 1.987], [2.443, 5.073, 1.52], [5.243, 4.672, 4.405], [0.824, 10.723, 10.009], [5.604, 10.846, 4.108], [8.375, 10.849, 1.619], [8.802, 7.29, 1.061], [7.199, 10.346, 7.016], [7.186, 2.656, 7.179], [0.126, 2.413, 1.844], [5.78, 1.845, 10.11]], "O": [[10.887, 9.002, 9.162], [8.644, 0.89, 7.776], [2.356, 3.297, 8.421], [10.094, 0.657, 0.593], [9.201, 6.561, 7.104], [9.539, 5.713, 2.133], [3.493, 8.975, 2.116], [4.407, 5.379, 8.854], [7.076, 5.866, 3.775], [2.939, 10.842, 9.492], [2.987, 8.604, 8.048], [8.702, 9.192, 6.001], [1.902, 2.906, 0.659], [0.677, 3.436, 6.109], [3.709, 3.787, 5.623], [7.908, 9.06, 0.71], [6.015, 4.488, 6.685], [8.801, 2.74, 5.825], [2.239, 8.16, 10.722], [6.735, 3.298, 3.776], [6.991, 5.576, 9.337], [5.235, 2.265, 8.085], [5.282, 9.773, 6.148], [2.966, 8.808, 5.177], [4.474, 6.573, 3.689], [3.654, 3.978, 2.924], [0.958, 9.706, 3.536], [6.645, 6.731, 1.148], [0.981, 6.568, 8.037], [0.873, 4.365, 2.914], [7.558, 4.27, 0.801], [3.867, 0.735, 3.573], [7.638, 2.923, 9.267], [9.663, 5.25, 4.888], [5.625, 7.867, 8.917], [5.674, 10.633, 8.701], [1.633, 6.82, 2.556], [4.154, 6.234, 0.688], [6.899, 0.845, 2.75], [8.053, 9.092, 8.54], [6.773, 0.989, 5.59], [2.956, 0.71, 6.53], [9.765, 7.848, 3.83], [4.044, 6.638, 6.524], [1.233, 6.07, 5.382], [5.143, 8.925, 0.263], [9.16, 0.023, 3.621], [4.865, 3.451, 0.179], [0.229, 0.368, 5.596], [5.891, 8.814, 3.59], [10.182, 3.295, 10.88], [0.217, 1.529, 8.967], [1.59, 1.81, 3.286], [7.331, 0.444, 10.609], [10.316, 4.122, 8.383], [6.566, 7.342, 6.149], [1.718, 10.566, 0.984], [0.318, 8.615, 6.303], [9.52, 6.593, 10.074], [4.615, 0.891, 0.735], [1.406, 5.405, 10.577], [10.757, 8.186, 0.902], [9.209, 2.778, 2.828]], "Sn": [[5.946, 6.266, 7.722], [2.087, 7.572, 6.533], [10.75, 5.192, 6.71], [4.826, 7.964, 5.174], [5.854, 5.135, 0.058], [4.028, 3.764, 7.583], [9.721, 8.405, 7.659], [6.719, 9.36, 9.989], [3.596, 10.176, 0.388], [0.536, 7.188, 10.068], [8.092, 1.749, 4.191], [0.974, 3.497, 9.755], [0.055, 6.109, 3.586], [8.066, 4.462, 2.733], [3.888, 10.399, 7.693], [5.086, 7.654, 2.053], [10.266, 9.666, 4.733], [1.481, 8.708, 1.929]]}}, "structure_relaxed_by_dft": {"cubic_cell_side_angstrom": 10.89, "positions_angstrom": {"In": [[1.989, 3.516, 4.486], [10.466, 1.81, 6.87], [8.274, 6.919, 5.079], [9.064, 1.485, 9.793], [3.715, 7.259, 9.582], [2.194, 0.115, 4.681], [8.794, 4.626, 9.873], [3.507, 2.109, 1.984], [2.449, 5.072, 1.512], [5.238, 4.672, 4.399], [0.823, 10.709, 10.002], [5.589, 10.83, 4.111], [8.365, 10.843, 1.625], [8.796, 7.29, 1.078], [7.193, 10.328, 7.009], [7.168, 2.656, 7.162], [0.125, 2.399, 1.845], [5.772, 1.843, 10.095]], "O": [[10.883, 8.992, 9.128], [8.646, 0.868, 7.775], [2.329, 3.34, 8.386], [10.088, 0.649, 0.601], [9.16, 6.524, 7.095], [9.532, 5.688, 2.112], [3.494, 8.962, 2.126], [4.399, 5.365, 8.833], [7.056, 5.87, 3.749], [2.939, 10.82, 9.482], [2.981, 8.591, 8.021], [8.673, 9.158, 5.983], [1.902, 2.891, 0.65], [0.666, 3.423, 6.08], [3.709, 3.774, 5.607], [7.897, 9.051, 0.726], [6.023, 4.484, 6.668], [8.797, 2.744, 5.828], [2.238, 8.159, 10.704], [6.726, 3.297, 3.784], [6.982, 5.568, 9.322], [5.215, 2.249, 8.07], [5.276, 9.754, 6.145], [2.955, 8.799, 5.167], [4.459, 6.563, 3.677], [3.666, 3.976, 2.91], [0.95, 9.699, 3.535], [6.645, 6.716, 1.142], [0.972, 6.549, 8.02], [0.871, 4.355, 2.893], [7.524, 4.238, 0.8], [3.858, 0.729, 3.557], [7.62, 2.917, 9.243], [9.635, 5.245, 4.867], [5.614, 7.854, 8.913], [5.67, 10.621, 8.699], [1.633, 6.814, 2.546], [4.146, 6.234, 0.687], [6.885, 0.841, 2.756], [8.042, 9.057, 8.533], [6.761, 0.995, 5.595], [2.979, 0.738, 6.516], [9.742, 7.84, 3.79], [4.023, 6.618, 6.507], [1.233, 6.041, 5.36], [5.153, 8.922, 0.279], [9.162, 0.044, 3.629], [4.841, 3.449, 0.165], [0.241, 0.321, 5.647], [5.898, 8.799, 3.583], [10.154, 3.292, 10.869], [0.232, 1.532, 8.959], [1.576, 1.803, 3.296], [7.327, 0.448, 10.601], [10.292, 4.109, 8.366], [6.545, 7.325, 6.135], [1.72, 10.567, 0.995], [0.294, 8.552, 6.274], [9.5, 6.593, 10.056], [4.618, 0.89, 0.737], [1.4, 5.403, 10.56], [10.743, 8.182, 0.9], [9.194, 2.777, 2.826]], "Sn": [[5.944, 6.256, 7.713], [2.08, 7.548, 6.513], [10.722, 5.171, 6.687], [4.812, 7.952, 5.164], [5.837, 5.129, 0.056], [4.02, 3.751, 7.563], [9.697, 8.362, 7.648], [6.717, 9.349, 9.981], [3.597, 10.16, 0.397], [0.534, 7.185, 10.054], [8.08, 1.755, 4.192], [0.971, 3.492, 9.747], [0.054, 6.097, 3.566], [8.047, 4.456, 2.722], [3.882, 10.39, 7.683], [5.09, 7.645, 2.048], [10.244, 9.645, 4.728], [1.484, 8.706, 1.933]]}}, "run_times": ["melt and quench on the learned potential PET-MAD-S 1.6 (99 atoms): 2,568 s on 16 vCPUs (Intel Xeon).", "r²SCAN response to a field in our DFT code, 4 runs (99 atoms): 30 to 33 s each on one H100."]}